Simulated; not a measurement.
{"formula": "Dy2Cu(SO4)2(TeO3)2", "space_group": "P-1", "property": "Bader charges", "method": {"name": "r²SCAN+U (U = 3 eV on Cu), with Bader's analysis of the density", "program": "our DFT code", "known_error": "In our tests on ten compounds of lanthanides with 4f in the core, our DFT code's charge on the lanthanide was 0.03 to 0.08 e higher than VASP's, and no other element's differed by more."}, "notes": ["Sites are numbered by element in the order of the structure's list, and are given only where an element's atoms differ by 0.05 e or more.", "A Bader charge is not an oxidation state: in a salt it's usually smaller, and in an alloy it also counts how the atoms share the space.", "Our own script averages the atoms' charges, and gives any maximum of the density on a bond between two like atoms of a non-metal or metalloid to those atoms.", "The values leave out spin–orbit coupling.", "The remaining notes are on the crystal's structure and ground state.", "Dy is calculated as trivalent, with its 4f electrons held in the core, so their moment and levels are left out. Its PAW file is pslibrary's, regenerated with an added f projector that was set by agreement with VASP.", "VASP's runs for spin–orbit coupling didn't start from the ground state's filling of the orbitals, and with a U they may have ended in others.", "In our tests on ten oxides and oxychlorides of divalent Cu, the gap in r²SCAN with a U missed measured ones by 0.4 eV on average, and was from 1.0 too narrow to 0.4 too wide.", "The ground state's values with spin–orbit coupling are our DFT code's without it, plus the changes that VASP finds in r²SCAN+U, since our DFT code can't add it with our PAW files that hold 4f electrons in the core.", "r²SCAN+U can choose the wrong magnetic order, or give one to a crystal that really has none."], "values": {"mean_charges_e": {"Dy": 2.32, "Cu": 1.27, "Te": 2.43, "S": 4.09, "O": -1.35}, "charges_of_unlike_sites_e": {"O1": -1.42, "O2": -1.42, "O3": -1.43, "O4": -1.24, "O5": -1.28, "O6": -1.25, "O7": -1.44}, "mean_basin_volumes_Å3": {"Dy": 13.2, "Cu": 8.8, "Te": 17.9, "S": 3.5, "O": 14.4}}, "structure": {"cell": {"a": 5.166, "b": 7.83, "c": 8.11, "alpha": 62.54, "beta": 74.03, "gamma": 85.27}, "sites": [["Dy", "2i", 0.0673, 0.2503, 0.5204], ["Cu", "1a", 0, 0, 0], ["Te", "2i", 0.4915, 0.7274, 0.1539], ["S", "2i", 0.2556, 0.7468, 0.7504], ["O", "2i", 0.1403, 0.7459, 0.9366], ["O", "2i", 0.1452, 0.5843, 0.74], ["O", "2i", 0.1767, 0.9214, 0.5927], ["O", "2i", 0.2517, 0.9274, 0.1579], ["O", "2i", 0.2531, 0.5593, 0.3893], ["O", "2i", 0.2724, 0.1873, 0.7549], ["O", "2i", 0.4488, 0.2606, 0.2865]], "relaxed_in": "r²SCAN+U (U = 3 eV on Cu)", "starting_structure": "a measured one from the Crystallography Open Database"}, "ground_state": {"method": "r²SCAN+U", "program": "our DFT code", "energy_above_hull_meV_per_atom": 0, "magnetic_order_without_4f_moments": "antiferromagnetic"}, "run_times": {"this_property": ["Our DFT code, r²SCAN+U single point with Bader charges (42 atoms, 80 k-points, spin-polarised): 93 s on 16 vCPUs (AMD EPYC)."]}}